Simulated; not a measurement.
{"formula": "LaAu4Al4", "space_group": "P4_2/nmc", "property": "electric field gradients and quadrupole couplings", "method": {"name": "r²SCAN", "program": "dft", "known_error": "These runs use's own PAW data, which differ from the ground state's."}, "notes": ["The gradients are for atoms at rest. Vzz is the tensor's principal value of largest size. A coupling is the size of eQVzz/h, for the isotope's tabulated quadrupole moment Q (Stone, IAEA, INDC(NDS)-0833, 2021).", "Spin–orbit coupling is left out, which can move the gradients at and beside Au. In our tests it moved some heavy elements' by next to nothing, and Bi's in Bi₂Se₃ by over half."], "caution": "Some of these results are doubtful; see the notes after them.", "structure": {"origin_choice": 2, "cell": {"a": 6.302, "c": 8.78}, "sites": [["La", "2a", 0.75, 0.25, 0.75], ["Au", "8g", 0.25, 0.031, 0.5631], ["Al", "8g", 0.25, 0.0213, 0.8561]], "relaxed_in": "r²SCAN", "starting_structure": "a calculated one from the Alexandria database"}, "values": {"sites": {"La": {"Vzz_1e21_V_per_m2": -7.56, "asymmetry": 0.0, "isotope": "139La", "quadrupole_coupling_size_MHz": 37.7, "highest_NQR_line_MHz": 8.07}, "Au": {"Vzz_1e21_V_per_m2": -14.9, "asymmetry": 0.46, "Vzz_axis": "at 50° to its shortest bond (to Al)", "isotope": "197Au", "quadrupole_coupling_size_MHz": 197, "highest_NQR_line_MHz": 102}, "Al": {"Vzz_1e21_V_per_m2": 0.87, "asymmetry": 0.15, "isotope": "27Al", "quadrupole_coupling_size_MHz": 3.08, "highest_NQR_line_MHz": 0.92}}}, "ground_state": {"method": "r²SCAN", "program": "dft", "energy_above_hull_meV_per_atom": 52, "magnetic_order": "none"}, "notes_on_the_results": {"notes": ["At Au, a coarser mesh of k-points changes the gradient by 6%.", "By Löwdin's projections in the DFT code, Au's d orbitals hold 9.59 electrons, and dxy + dx²−y² − (dxz + dyz)/2 − dz² is +0.07, with z along the axis of Vzz. These counts move charge from anions to cations, so they compare only between sites with like neighbours, and to about 0.03 electron. A positive imbalance makes Vzz more positive, but uneven p orbitals, which aren't counted, often outweigh it.", "The gradient at Au is less sure than the known error says. Those of linear gold(I) were 11 to 38% too small, and those of square-planar gold(III) up to 1.9 mm/s off, most of all where the measured one is near zero.", "At La and Al, a coarser mesh of k-points may change the gradient by up to a quarter, or by 0.04 × 10²¹ V/m² where it is small."]}, "run_times": {"this_property": ["r²SCAN single point with electric field gradients (18 atoms, 490 k-points): 52 s on 4 vCPUs (Intel Xeon).", "r²SCAN single point with electric field gradients on a coarser k-mesh as a check (18 atoms, 256 k-points): 46 s on 4 vCPUs (Intel Xeon).", "r²SCAN single point (18 atoms, 256 k-points): 42 s on 4 vCPUs (AMD EPYC).", "Together these used 9.3 vCPU-minutes."]}}